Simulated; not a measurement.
{"formula": "TlMnO3", "space_group": "C2/c", "property": "magnetic ordering temperature, exchange couplings and magnons", "method": {"name": "r²SCAN+U (U = 1.7 eV on Mn) fit to collinear orders' energies, with a classical Monte Carlo", "program": "The DFT code and UppASD 6.0.2", "known_error": "On oxides and fluorides with a U it was mostly too low, and came within a quarter of the measured ordering temperature for 7 of 9 in our first test but only 1 of 11 in a second, where it gave 0.1 to 2 times the measured one, and it was far too high for a ferromagnetic iodide."}, "notes": ["The couplings are from the energies of collinear orders, with the relaxed crystal held. 20 runs were made, in cells of up to 40 atoms. The k-meshes have 45 to 90 points.", "The magnons are from linear spin-wave theory without anisotropy.", "The Curie–Weiss temperature is much rougher than an ordering temperature, and can have the wrong sign where couplings compete.", "A coupling's neighbours are the number of such pairs that an atom of its first site has, on average.", "With the same couplings, quantum spins S would have mean-field and Curie–Weiss temperatures (S + 1)/S times as large as these classical ones.", "With a U the couplings and magnons may still be too strong. Classical spins order too low, which can hide that in the temperature.", "The values leave out spin–orbit coupling.", "The remaining notes are on the crystal's structure and ground state.", "Another structure of this formula, one from the Materials Project in space group P6_3cm, lies 18 meV per atom below the crystal.", "In our tests on oxides, the gap in r²SCAN with a U missed measured ones by 0.5 eV on average, and was about as often too wide as too narrow.", "r²SCAN+U can choose the wrong magnetic order, or give one to a crystal that really has none.", "With a U, an order of the d orbitals can distort a crystal far more than it really does."], "caution": "Some of these results are doubtful; see the notes after them.", "values": {"neel_temperature_K": 162, "mean_field_temperature_K": 254, "curie_weiss_temperature_K": 218, "model_keeps_the_order": true, "magnon_bandwidth_meV": 63, "fastest_magnon_speed_km_per_s": 3.9, "slowest_magnon_speed_km_per_s": 1.3, "mean_spins_with_what_they_induce_μB": {"Mn": 4.0}, "chief_couplings": [{"pair": "Mn–Mn", "distance_Å": 3.7, "neighbours": 2, "spins": "opposed", "J_meV": 2.2}, {"pair": "Mn–Mn", "distance_Å": 3.98, "neighbours": 4, "spins": "parallel", "J_meV": 15.3}, {"pair": "Mn–Mn", "distance_Å": 5.38, "neighbours": 2, "spins": "opposed", "J_meV": -2.8}, {"pair": "Mn–Mn", "distance_Å": 5.48, "neighbours": 2, "spins": "opposed", "J_meV": -1.7}]}, "structure": {"cell": {"a": 9.124, "b": 5.721, "c": 5.529, "beta": 125.82}, "sites": [["Tl", "4e", 0, 0.2331, 0.25], ["Mn", "4c", 0.25, 0.25, 0], ["O", "4e", 0, 0.8475, 0.25], ["O", "8f", 0.2078, 0.4142, 0.2586]], "relaxed_in": "r²SCAN+U (U = 1.7 eV on Mn)", "starting_structure": "a calculated one from the Open Quantum Materials Database"}, "ground_state": {"method": "r²SCAN+U", "program": "dft", "energy_above_hull_meV_per_atom": 58, "magnetic_order": "antiferromagnetic"}, "notes_on_the_results": {"notes": ["They are fitted to E = −Σ J e·e over pairs of unit vectors, so a positive J favours parallel spins. There are 7 couplings, out to 5.5 Å, which take in those of longer bonds. Of the couplings, 3 are too small to tell from none, and taken as none. The fit misses the energies by 2.3 meV per spin, where those energies span 73 meV per spin. So large a misfit could hide weak couplings that matter, so the results are rough.", "All of one atom's couplings add up to: Mn +65.7 meV. In such a sum each counts as positive where it favours this order. In the model, parallel spins lie 4.6 meV per spin above this order, with the structure held.", "In the model this order is stable against every small turn, so no spiral, canting or other order lies lower.", "The remaining notes are on the crystal's structure and ground state.", "The crystal's relaxation began in space group R-3c with 10 atoms in the primitive cell, and didn't keep that symmetry.", "Against the structure on which the magnetic orders were first compared, the lowest one's relaxation strains the crystal by up to 5.2% and shifts atoms by up to 0.20 Å."]}, "run_times": {"this_property": ["r²SCAN+U single point, 20 runs (spin-polarised): from 9 s (20 atoms, 90 k-points) to 55 s (40 atoms, 48 k-points) on 16 vCPUs (Intel Xeon), summing to 9.7 min.", "UppASD, classical Heisenberg Monte Carlo temperature scan with the model's ground state and spin waves (4 spins and 20 couplings per cell, supercells of some thousands of spins): 25 s on 16 vCPUs (AMD EPYC).", "Together these used 2.7 vCPU-hours."]}}